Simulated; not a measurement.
{"formula": "La4CoPd", "space_group": "C2/c", "property": "electric field gradients and quadrupole couplings", "method": {"name": "r²SCAN", "program": "our DFT code", "known_error": "In our tests on 74 crystals, none a known magnet or with a U, 83 quadrupole couplings lay typically 10% from the measured ones, but small ones can be far off, and in four salts with nearly degenerate d orbitals Fe's Mössbauer splittings were mostly 1.6 to 3 times too large."}, "notes": ["The gradients are for atoms at rest. Vzz is the tensor's principal value of largest size. A coupling is the size of eQVzz/h, for the isotope's tabulated quadrupole moment Q (Stone, IAEA, INDC(NDS)-0833, 2021). A site's number counts its element's sites in the structure's order.", "The gradient at Pd is what is left of large parts that cancel. In our repeats of gradients over 0.3 × 10²¹ V/m² that passed our other checks, our DFT code's and VASP's sizes differed by over a quarter at 3 of 36 sites of Pd and 12 of 55 of Pt.", "The gradients are those of the magnetic state, whose order, uneven filling of the orbitals or slight distortion can give a site a gradient or an asymmetry that the structure's symmetry forbids. Where it makes a site's atoms differ, the largest is given. An NQR line leaves out the hyperfine field of that order, which would split it.", "The remaining notes are on the crystal's structure and ground state.", "r²SCAN puts the magnetic metals Cr, Fe and Co too low in energy beside many of their compounds, so one that has been made can seem unstable, most of all where that element is among its competing phases."], "caution": "Some of these results are doubtful; see the notes after them.", "structure": {"cell": {"a": 9.131, "b": 14.97, "c": 6.886, "beta": 129.4}, "sites": [["La", "8f", 0.1793, 0.2039, 0.1747], ["La", "8f", 0.2526, 0.4534, 0.2769], ["Co", "4e", 0, 0.0824, 0.25], ["Pd", "4e", 0, 0.611, 0.25]], "relaxed_in": "r²SCAN", "starting_structure": "a calculated one from the Alexandria database"}, "values": {"sites": {"La1": {"Vzz_1e21_V_per_m2": 8.29, "asymmetry": 0.31, "isotope": "139La", "quadrupole_coupling_size_MHz": 41.3, "highest_NQR_line_MHz": 8.76}, "La2": {"Vzz_1e21_V_per_m2": -5.64, "asymmetry": 0.85, "isotope": "139La", "quadrupole_coupling_size_MHz": 28.1, "highest_NQR_line_MHz": 5.55}, "Co": {"Vzz_1e21_V_per_m2": 6.39, "asymmetry": 0.63, "Vzz_axis": "at 12° to its shortest bond (to La)", "isotope": "59Co", "quadrupole_coupling_size_MHz": 64.8, "highest_NQR_line_MHz": 13.3}, "Pd": {"Vzz_1e21_V_per_m2": -5.43, "asymmetry": 0.48, "isotope": "105Pd", "quadrupole_coupling_size_MHz": 86.7, "highest_NQR_line_MHz": 25.0}}}, "ground_state": {"method": "r²SCAN", "program": "our DFT code", "energy_above_hull_meV_per_atom": 77, "magnetic_order": "ferromagnetic", "kind_of_order_is_decided_in_this_method": false}, "notes_on_the_results": {"notes": ["By Löwdin's projections, Co's d orbitals hold 7.96 electrons, and dxy + dx²−y² − (dxz + dyz)/2 − dz² is +0.01, with z along the axis of Vzz. These counts move charge from anions to cations, so they compare only between sites with like neighbours, and to about 0.03 electron. A positive imbalance makes Vzz more positive, but uneven p orbitals, which aren't counted, often outweigh it.", "At La1, La2 and Pd, a coarser mesh of k-points may change the gradient by up to a quarter, or by 0.04 × 10²¹ V/m² where it is small.", "Where the asymmetry is near 1, Vzz's sign and axis say little.", "The remaining notes are on the crystal's structure and ground state.", "DFT often gives a metal weak moments that the real one lacks, so this one's may not be real."]}, "run_times": {"this_property": ["Our DFT code, r²SCAN single point with electric field gradients, 2 runs (12 atoms, spin-polarised): 61 s (245 k-points) and 4.2 min (540 k-points) on 16 vCPUs.", "Our DFT code, r²SCAN single point (12 atoms, 245 k-points, spin-polarised): 92 s on 16 vCPUs (AMD EPYC).", "Together these used 1.8 vCPU-hours."]}}